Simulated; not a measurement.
{"property": "capture of carriers at a defect's level", "host": "wurtzite AlN", "formula": "AlN", "space_group": "P6_3mc", "defect": "a vacancy of Al next to a vacancy of N", "symbol": "v_Al–v_N", "level": "(-1/-2)", "series": ["Capture at the levels of v_Al–v_N in wurtzite AlN", "Capture at the (-1/-2) level of v_Al in wurtzite AlN, alone and with a neighbouring defect", "Capture at the (-1/-2) level of v_N in wurtzite AlN, alone and with a neighbouring defect"], "method": "Every value is calculated by DFT, and not measured, in our plane-wave PAW DFT code. Each is under its method's name: the screened hybrid HSE06; DD-r²SCAN, which is r²SCAN with a share of 1/ε∞ = 0.236 of unscreened exact exchange; the middle-range hybrid HISS; or plain r²SCAN, whose gap is too narrow. The cell has 160 sites, on r²SCAN's lattice, with one mean-value k-point and smooth cutoffs centred on 480 eV (HSE06 and HISS) and 510 eV (DD-r²SCAN and r²SCAN). Each charge's start came from a search of many sites, shapes and spins in r²SCAN and HSE06, on an earlier build. HSE06 relaxed those starts. To find two states that a downhill path joins, one charge's structure is then given the other charge and relaxed. Each method relaxed both states at those spins, and followed each along the line through the minima, with closed shells kept unpolarised. Lower electronic states were searched for at both minima's structures, and not at the other points. The points take a looser SCF tolerance than the default, which moved a test's energy by under 0.2 meV. Where the carrier leaves its orbital on the defect, the difference of the two curves is extended as a straight line. Levels have Kumagai and Oba's correction (Phys. Rev. B 89, 195205), and count from that method's own band edges. The ions beyond the cell are added, as a second vibration that a point charge displaces, to the relaxation energies, Huang–Rhys factors, light, barriers and cross-sections. Cross-sections follow Alkauskas, Yan and Van de Walle (Phys. Rev. B 90, 075202), on each method's anharmonic curves. All take HSE06's electron–phonon coupling with the bands within 26 meV of the edge, uncorrected for the cell's charge, and a point charge's Sommerfeld factor at HSE06's harmonic mean mass. That analysis is by our own code. There is no spin–orbit coupling, dispersion term, vibrational entropy or narrowing of the gap by vibrations.", "lab_check": {"result": "This kind missed most of the marks that were set before it was compared with measurements. Only its levels passed. The figures are HSE06's, mostly for Si, Ge and GaN, and no gate oxide or silicon nitride was checked.", "levels": "Passed in HSE06 and DD-r²SCAN, and missed in the other two. 55 of 57 were found, and missed by 0.13 eV on average (10% of the gap), and by up to 0.67. DD-r²SCAN's missed by 0.13, HISS's by 0.18 and r²SCAN's by 0.28. Differences within a host missed by 0.14 eV, which is 90% of their mean size, though those over 0.2 eV had the right sign in 93% of pairs. The only three in oxides (Ga₂O₃ and ZnO) were all about 0.4 eV too shallow (34 to 71% of their depth). HSE06's gaps of GaN and AlN are 8% too narrow, and the other hybrids' 5 to 16% too wide. Oxides' gaps may be further off.", "relaxation_energies": "Missed. 20 were too large by 0.17 eV on average (53% of the measured mean), as an offset and not a factor, and the other hybrids' were larger still. In GaN about 0.07 eV of that comes from how the measured ones are defined. Changes within a host were good to 28%, and those over 0.1 eV had the right sign in 96% of pairs. Ten phonon energies were 37% too low, largely as they leave out the ions beyond the cell.", "light": "Missed. All 16 energies were too low, by 0.45 eV on average (17%; DD-r²SCAN's missed by 12% and HISS's by 11%) and by up to 1.3 in ZnO, though changes over 0.2 eV within a host all had the right sign. Ten widths in GaN were within 11% on average, but their order was unreliable.", "cross_sections": "Missed badly. 30 of 44 got a value. The 16 that release under three times their relaxation energy were off by a median factor of 10, and by up to 10⁵. The other 14 were off by a median factor of about 6,000, and by up to 10¹⁰ or more, nearly all too low, as were all 7 at attractive centres.", "barriers": "Missed. The cross-sections' own had a value for only 11, which missed by 0.02 eV on average, or as much as their size. Of the 16 classical barriers on the curves, 8 were under 0.1 eV, and the rest were 0.12 to 2.3 eV. So a high barrier or a small cross-section here doesn't show that the real capture is slow."}, "known_error": "A random sample, of 69 levels of 25 defects, was repeated in HSE06 in a cell about twice as large, at one k-point. In gaps over 2 eV the levels moved by 0.3% of the gap on average, the relaxation energies by 1.5% of their mean and the barriers by 5% of theirs. In narrower gaps those were 1.3%, 7% and 27%, the last mostly in a few cases. Cross-sections typically moved under twofold, but at worst by over 10⁵ (in Ge). By the later, fuller set of those repeats, about one in nine distances between the minima, and one in seven Huang–Rhys factors, moved by 10% or more. Searching 26 crossings in all coordinates changed their barriers by about 20% of their mean, and lowered 5 by over 0.1 eV. In a small cell, VASP's HSE06 repeated 172 sums of the two relaxation energies to 0.3% of their mean in the wider gaps, and to 0.5% in the narrower. In one more it ended in another electronic state, and was 55% higher. A barrier that rests on an extended curve is rough. Searching 61 defects again, with three times the random moves, found a lower state at 7 of their 183 stable charges (4%).", "definitions": "Q is the mass-weighted distance along the straight line from the higher charge's minimum (x = 0) to the lower's (x = 1). A charge's relaxation energy is its energy at the other's structure above its own minimum. Its phonon energy is from the cell's curvature along Q about that minimum, and its Huang–Rhys factor counts the phonons in its relaxation. A barrier on the curves is the least classical energy at which the two states meet, with the carrier at its band's edge. Tunnelling or a crossing off the line can make a real activation energy far lower, and a repulsive centre's field adds to it. Marcus's is (released − λ)²/4λ, for the mean relaxation energy λ, where the two are within twofold. A capture is inverted if it releases more than the final charge's relaxation energy. Light's energies are vertical ones, between the level and that band's edge. They're given where they lie in the gap and both charges keep the carrier on the defect, and don't show that it glows. A width is at half height, for a Gaussian. It takes one vibration along the line for all those in the cell, and so is narrower than they would give wherever soft and stiff ones both take part. A cross-section is for direct capture by many phonons alone, into one final structure, and is the coefficient over √(3kT/m), with the density-of-states mass. It leaves out capture through excited or hydrogen-like states, other vibrations, Auger capture and light, so a real one can be far larger. The carrier is taken to be in its band, though many oxides trap holes by themselves. A host's atom between the sites, with an empty site beside it, has sometimes just swung aside by about 1 Å, with its bonds whole. A small v is a vacancy.", "notes_with_values_in_HSE06_unless_they_name_another_method": ["Some of these results are doubtful; see the notes after them."], "band_gap_eV": {"HSE06": 5.59, "DD-r²SCAN": 6.65, "HISS": 6.62, "r²SCAN": 4.91}, "level_above_valence_band_eV": {"HSE06": 2.54, "DD-r²SCAN": 3.14, "HISS": 3.1, "r²SCAN": 2.03}, "distance_between_the_minima_u½Å": {"HSE06": 2.23, "DD-r²SCAN": 2.23, "HISS": 2.28, "r²SCAN": 2.12}, "longest_move_of_an_atom_Å": {"HSE06": 0.29, "DD-r²SCAN": 0.3, "HISS": 0.31, "r²SCAN": 0.28}, "part_of_each_relaxation_energy_from_ions_beyond_the_cell_eV": 0.2, "states": [{"charge": -1, "net_spin_μB": 1, "structure_in_HSE06": "A 4-fold site of N is empty. A 4-fold site of Al is empty. The two empty sites are 1.89 Å apart.", "relaxation_energy_eV": {"HSE06": 0.85, "DD-r²SCAN": 1.01, "HISS": 1.21, "r²SCAN": 0.62}, "phonon_energy_meV": {"HSE06": 37, "DD-r²SCAN": 38, "HISS": 38, "r²SCAN": 37}, "Huang_Rhys_factor": {"HSE06": 19.0, "DD-r²SCAN": 23.0, "HISS": 28.0, "r²SCAN": 13.0}}, {"charge": -2, "net_spin_μB": 0, "structure_in_HSE06": "A 4-fold site of N is empty. A 4-fold site of Al is empty. The two empty sites are 1.89 Å apart.", "relaxation_energy_eV": {"HSE06": 1.21, "DD-r²SCAN": 1.24, "HISS": 1.3, "r²SCAN": 1.14}, "phonon_energy_meV": {"HSE06": 45, "DD-r²SCAN": 45, "HISS": 45, "r²SCAN": 45}, "Huang_Rhys_factor": {"HSE06": 24.0, "DD-r²SCAN": 25.0, "HISS": 26.0, "r²SCAN": 23.0}}], "electron_capture": {"reaction": "v_Al–v_N(-1) + e⁻ → v_Al–v_N(-2)", "centre": "repulsive", "energy_released_eV": {"HSE06": 3.06, "DD-r²SCAN": 3.51, "HISS": 3.52, "r²SCAN": 2.87}, "Marcus's_barrier_eV": {"HSE06": 0.99, "DD-r²SCAN": 1.25, "HISS": 1.02, "r²SCAN": 1.13}, "emitted_light_eV": {"HSE06": 1.84, "DD-r²SCAN": 2.26, "HISS": 2.22, "r²SCAN": 1.73}, "its_width_at_0_K_eV": {"HSE06": 0.59, "DD-r²SCAN": 0.59, "HISS": 0.6, "r²SCAN": 0.58}, "absorbed_light_that_frees_the_carrier_eV": {"HSE06": 3.91, "DD-r²SCAN": 4.52, "HISS": 4.74, "r²SCAN": 3.49}, "direct_multiphonon_cross_section_at_300_K_cm²": {"HSE06": 5.4e-23, "DD-r²SCAN": "under 1e-24", "HISS": "under 1e-24", "r²SCAN": 1.8e-22}, "in_HSE06": {"coupling_eV_per_u½Å": 0.13, "coupling_taken_at": "v_Al–v_N(-1)", "Sommerfeld_factor_at_300_K": 0.0077, "coefficient_at_300_K_cm³_per_s": 1.2e-15, "cross_section_cm²": {"150 K": "under 1e-24", "450 K": 1.3e-21}, "its_activation_energy_near_300_K_eV": 0.19}}, "hole_capture": {"reaction": "v_Al–v_N(-2) + h⁺ → v_Al–v_N(-1)", "centre": "attractive", "energy_released_eV": {"HSE06": 2.54, "DD-r²SCAN": 3.14, "HISS": 3.1, "r²SCAN": 2.03}, "barrier_rests_on_an_extended_curve_in": "HSE06, DD-r²SCAN, HISS and r²SCAN", "Marcus's_barrier_eV": {"HSE06": 0.55, "DD-r²SCAN": 0.9, "HISS": 0.67, "r²SCAN": 0.38}, "emitted_light_eV": {"HSE06": 1.68, "DD-r²SCAN": 2.13, "HISS": 1.88, "r²SCAN": 1.41}, "its_width_at_0_K_eV": {"HISS": 0.57}, "absorbed_light_that_frees_the_carrier_eV": {"HSE06": 3.75, "DD-r²SCAN": 4.39, "HISS": 4.4, "r²SCAN": 3.18}, "doubts_on_the_cross_section": "An attractive centre often captures much faster through its hydrogen-like states.", "direct_multiphonon_cross_section_at_300_K_cm²": {"HSE06": 1.6e-18, "DD-r²SCAN": 3.7e-21, "HISS": 1.7e-20, "r²SCAN": 3.7e-16}, "its_range_among_the_hybrids_in_decades": 2.6, "in_HSE06": {"coupling_eV_per_u½Å": 0.02, "coupling_taken_at": "v_Al–v_N(-1)", "Sommerfeld_factor_at_300_K": 32.0, "coefficient_at_300_K_cm³_per_s": 1.4e-11, "cross_section_cm²": {"150 K": 9.5e-19, "450 K": 4.3e-18}, "its_activation_energy_near_300_K_eV": 0.05}}, "agreement_between_methods": {"the_level_lies": {"in the gap's lower half": "HSE06, DD-r²SCAN, HISS and r²SCAN"}, "the_lower_barrier_on_the_curves_is": {"neither, within 0.05 eV or both too high": "HSE06, DD-r²SCAN and HISS", "the hole's": "r²SCAN"}, "the_electron's_capture_is": {"inverted": "HSE06, DD-r²SCAN, HISS and r²SCAN"}, "the_hole's_capture_is": {"inverted": "HSE06, DD-r²SCAN, HISS and r²SCAN"}, "range_of_λ_among_the_hybrids_as_percent_of_its_mean": 20}, "atoms_in_HSE06": {"orbital_that_takes_the_carrier": "By Löwdin's projections at x = 0.5 and one k-point, which can make like atoms differ, it has 22% on Al1 (mostly p), 21% on Al2 (mostly p) and 18% on Al3 (mostly p), and 3% on the half of the atoms that is furthest from the defect.", "bonds_and_near_distances_that_change_most_Å_from_-1_to_-2": ["Al2–Al3 3.373 → 2.963", "Al1–Al3 3.367 → 2.961", "Al2–Al1 3.319 → 2.989", "N7–Al3 1.823 → 1.879", "N5–Al3 1.844 → 1.899", "N6–Al3 1.845 → 1.900", "Al2–N8 1.842 → 1.895", "Al2–N4 1.852 → 1.905", "N9–Al1 1.844 → 1.896"], "shortest_distances_between_a_vacancy's_neighbours_Å": ["Al–Al 3.32 → 2.99 (3.11 in the perfect crystal)", "Al–Al 3.37 → 2.96 (3.07 in the perfect crystal)", "Al–Al 3.37 → 2.96 (3.07 in the perfect crystal)", "N–N 3.43 → 3.44 (3.11 in the perfect crystal)", "N–N 3.46 → 3.49 (3.07 in the perfect crystal)", "N–N 3.47 → 3.49 (3.07 in the perfect crystal)"], "columns": "atom | place at x = 0, in Å from the defect's middle | move to x = 1, in Å | moments at x = 0 and 1, in μB", "nearest_atoms": ["Al1 | -0.77 -2.36 0.34 | -0.02 0.17 -0.07 | 0.22 0.00", "Al2 | -2.42 0.52 0.34 | 0.14 -0.11 -0.08 | 0.21 0.00", "N1 | 0.76 2.42 -0.34 | 0.01 0.01 0.00 | 0.01 0.00", "N2 | 2.48 -0.55 -0.34 | 0.01 0.00 0.00 | 0.01 0.00", "Al3 | -0.75 -0.44 -2.43 | -0.02 -0.01 0.29 | 0.16 0.00", "N3 | 0.76 0.44 2.50 | 0.01 0.00 0.03 | 0.01 0.00", "N4 | -2.33 0.44 2.19 | 0.01 -0.01 -0.02 | 0.03 0.00", "N5 | -2.33 0.45 -2.78 | 0.00 -0.01 0.01 | 0.03 0.00", "N6 | -0.77 -2.25 -2.79 | -0.01 0.01 0.01 | 0.03 0.00", "N7 | 0.79 0.46 -2.80 | -0.03 -0.02 0.04 | 0.01 0.00", "N8 | -2.33 2.24 -0.30 | 0.01 -0.03 0.00 | 0.02 0.00", "N9 | 0.78 -3.14 -0.30 | -0.02 0.02 0.00 | 0.02 0.00"]}, "curves_in_HSE06": {"columns": "x | Q in u½Å | the cell's energy in eV above its own minimum, of v_Al–v_N(-1) | of v_Al–v_N(-2). Brackets mark a point that the curve leaves out, as one charge's electrons are changing their state there or before it, and a dash one that wasn't obtained.", "points": ["-1.95 | -4.34 | 2.594 | (6.448)", "-1.40 | -3.11 | 1.382 | 4.660", "-0.88 | -1.97 | 0.581 | 3.128", "-0.41 | -0.91 | 0.130 | 1.885", "0.00 | 0.00 | 0.000 | 1.013", "0.25 | 0.56 | 0.052 | 0.592", "0.50 | 1.11 | 0.212 | 0.274", "0.75 | 1.67 | 0.478 | 0.071", "1.00 | 2.23 | (0.653) | 0.000", "1.35 | 3.01 | (0.863) | 0.157", "1.68 | 3.75 | (1.367) | 0.621", "2.01 | 4.47 | (2.208) | 1.424", "2.33 | 5.18 | (3.454) | 2.631"]}, "host_crystal": {"primitive_cell_Å": ["3.1071 0.0000 0.0000", "-1.5536 2.6908 0.0000", "0.0000 0.0000 4.9789"], "supercell_matrix": [[-4, 0, 0], [1, -2, 2], [2, 5, 0]], "nearest_image_Å": 12.4, "means_over_directions_in_r²SCAN": {"optical_permittivity": 4.24, "static_permittivity": 8.23, "mean_longitudinal_optical_phonon_meV": 113}, "masses_of_one_band_and_valley_in_HSE06": {"electron": {"density_of_states": 0.3, "harmonic_mean": 0.3}, "hole": {"density_of_states": 1.6, "harmonic_mean": 0.64}}}, "notes_on_the_results": {"notes_with_values_in_HSE06_unless_they_name_another_method": ["At the other charge's structure v_Al–v_N(-1) has a lower electronic state than the one whose values are given: by 0.13 eV in HISS (net spin 1 μB).", "In HSE06, DD-r²SCAN and r²SCAN the carrier changes its orbital on the defect between the minima. The curves keep to one orbital, so barriers beyond that change are less sure."]}, "run_times": ["HSE06 relaxation and search for lower electronic states in our DFT code, 3 runs (158 atoms): 16 to 18 s each on one H100.", "HSE06 in our DFT code: both charges' relaxations, the points of both curves, and the searches for lower electronic states (158 atoms): 123 s on one H100.", "HSE06 relaxation of the perfect supercell, and band edges in the primitive cell, in our DFT code (160 atoms): 16 s on one H200.", "HSE06 electron–phonon couplings with the band edges in our DFT code (158 atoms): 73 s on one H100.", "DD-r²SCAN in our DFT code: both charges' relaxations, the points of both curves, and the searches for lower electronic states (158 atoms): 178 s on one H100.", "DD-r²SCAN relaxation of the perfect supercell, and band edges in the primitive cell, in our DFT code (160 atoms): 17 s on one H200.", "HISS in our DFT code: both charges' relaxations, the points of both curves, and the searches for lower electronic states (158 atoms): 139 s on one H100.", "HISS relaxation of the perfect supercell, and band edges in the primitive cell, in our DFT code (160 atoms): 34 s on one H200.", "r²SCAN in our DFT code: both charges' relaxations, the points of both curves, and the searches for lower electronic states (158 atoms): 534 s on 32 vCPUs (AMD EPYC 9755).", "r²SCAN relaxation of the perfect supercell, and band edges in the primitive cell, in our DFT code (160 atoms): 12 s on one H200."]}